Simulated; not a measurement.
{"formula": "ZrPd4Zn3", "space_group": "R-3m", "property": "relaxed structure and formation energy", "method": {"name": "r²SCAN", "program": "dft", "known_error": "On alloys and other crystals with few anions or none in our tests, it missed measured formation enthalpies by 0.05 eV per atom and volumes by 1.5% on average. Its competing phases and elements may have used any of our builds. Put on one zero, their energies agreed within 0.13 meV per atom in nine of ten, but about one magnetic run in fifty ended in another state."}, "notes": ["A learned potential took the relaxation's first steps, and DFT finished it. No distortion of lower symmetry was looked for, except any that an order of spins or orbitals brings, so the crystal may be unstable against one.", "The hull is built from a list of measured and predicted phases of these elements, in the same method. Most of those were relaxed by a learned potential and then loosely by DFT, which in a few left the potential's cell as it was.", "In our tests the cohesive energies of 22 transition metals missed by 0.4 eV per atom on average, and a compound carries its elements' errors in proportion.", "The states at the Fermi level are averaged over about 0.1 eV.", "A label such as Pd1 counts that element's sites, in the structure's order.", "The formation energy is relative to ω-Zr (lower in r²SCAN than its usual form), fcc Pd (ferromagnetic in r²SCAN, unlike the real metal; the moments lower that metal by about 10 meV per Pd atom) and hcp Zn.", "Our list of phases has no other structure of this formula, so none was compared."], "values": {"formation_energy_eV_per_atom": -0.609, "energy_above_hull_meV_per_atom": 39, "cohesive_energy_eV_per_atom": 3.92, "band_gap_eV": 0.0, "states_at_fermi_level_per_eV_per_atom": 0.42, "unenhanced_sommerfeld_coefficient_mJ_per_K2_per_mol_of_atoms": 0.99, "density_g_per_cm3": 9.78, "volume_Å3_per_atom": 15.13, "magnetic_order": "none", "dimensions_of_bonding": 3, "is_polar": false, "nearest_neighbours_Å": {"Pd–Zn": 2.53, "Zr–Pd": 2.73}, "neighbours": {"Zr": "8 Pd (2 at 2.73 and 6 at 2.76 Å) and 6 Zn at 3.11 Å", "Pd1": "7 Zn (1 at 2.65, 3 at 2.69 and 3 at 2.73 Å), 1 Zr at 2.73 Å and 6 Pd at 3.06 Å", "Pd2": "5 Zn (1 at 2.53, 3 at 2.65 and 1 at 2.81 Å), 3 Zr at 2.76 Å and 3 Pd at 3.06 Å", "Zn1": "8 Pd (2 at 2.53 and 6 at 2.69 Å) [cube]", "Zn2": "8 Pd (4 at 2.65, 3 at 2.73 and 1 at 2.81 Å) and 3 Zr at 3.11 Å"}, "shortest_distances_of_other_pairs_Å": {"Zn–Zn": 3.13}, "lowest_mixture_of_other_formulas": [{"formula": "PdZn", "space_group": "P4/mmm", "share_of_atoms": 0.5, "formation_energy_eV_per_atom": -0.596, "structure_is_from": "the Materials Project"}, {"formula": "ZrPd2Zn", "space_group": "Pmmn", "share_of_atoms": 0.5, "formation_energy_eV_per_atom": -0.7, "structure_is_from": "OQMD"}], "energy_above_that_mixture_meV_per_atom": 39}, "structure": {"cell": {"a": 4.421, "c": 21.446}, "sites": [["Zr", "3a", 0, 0, 0], ["Pd", "6c", 0, 0, 0.1274], ["Pd", "6c", 0, 0, 0.382], ["Zn", "3b", 0, 0, 0.5], ["Zn", "6c", 0, 0, 0.2508]], "relaxed_in": "r²SCAN", "before_relaxation": {"source": "a calculated one from the Alexandria database", "space_group": "R-3m", "cell": {"a": 4.472, "c": 21.629}, "sites": [["Zr", "3a", 0, 0, 0], ["Pd", "6c", 0, 0, 0.1276], ["Pd", "6c", 0, 0, 0.3808], ["Zn", "3b", 0, 0, 0.5], ["Zn", "6c", 0, 0, 0.2513]]}}, "notes_on_the_results": {"notes": ["No lower state came from starting with parallel or opposed spins."]}, "run_times": {"relaxation_and_ground_state": ["The learned potential PET-MAD, first guess at the structure, which DFT may not use (8 atoms): 12 s on 4 vCPUs (AMD EPYC).", "r²SCAN single point, 7 runs: from 8 s (8 atoms, 108 k-points, spin-polarised) to 18 s (8 atoms, 864 k-points) on 4 vCPUs (AMD EPYC), summing to 83 s.", "r²SCAN single point, 2 runs (16 atoms, 128 k-points, spin-polarised, light settings): 12 to 14 s each on 16 vCPUs (AMD EPYC).", "r²SCAN relaxation (8 atoms, 338 k-points, 6 steps): 17 s on 4 vCPUs (AMD EPYC).", "r²SCAN relaxation (8 atoms, 864 k-points, 4 steps): 10 s on 16 vCPUs (AMD EPYC).", "r²SCAN single point with band energies (8 atoms, 392 k-points, bands at 180 k-points): 19 s on 4 vCPUs (AMD EPYC).", "Together these used 18 vCPU-minutes."]}}